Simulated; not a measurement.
{"step": "cyclo[C(CH2C)CHCHCHCH]* → CHCHCHCHCCH2C*", "face": "Ir(100)", "about": "Part of a network of reactions for the thermal atomic layer deposition of Ir on itself. The slab was cut from the crystal at rev-vdW-DF2's lattice (a = 3.859 Å), and is 7.7 Å thick, with its lowest 60% of atoms held. In rev-vdW-DF2 its surface energy is 22% above that of the lowest face that was tried, (111). In rev-vdW-DF2's tests of this slab with Cl, CO and an adatom, a finer k-mesh than the energies' moved an energy of adsorption by up to 0.009 eV (0.5%), a wider cell (where the site was the same) by 0.02 eV (0.9%), and more held layers by 0.06 eV (3.3%), where the percentages are of those energies' mean size. This face is as it was cut. A real clean Ir(100) takes on a denser, nearly hexagonal top layer, which many adsorbates undo, and which wasn't calculated.", "method": "Plane-wave PAW DFT in our DFT code. rev-vdW-DF2 made the structures and vibrations, from starts that learned potentials proposed, and r²SCAN+rVV10, optB88-vdW and RPBE are single points on those structures. optB88-vdW is close kin to rev-vdW-DF2, so their agreement shows little, and RPBE has no dispersion, so it binds large fragments too weakly. A star marks what is adsorbed. Each fragment is alone in its cell on a clean face, where a film that grows is crowded and rough. Energies are electronic, with no zero-point energy unless they say so. The slab is Ir80, with its lowest 48 atoms held, in a cell of 1.19 nm² by 25 Å, with a dipole correction. Its k-mesh is 2×2 shifted for structures and 3×3 shifted for energies, which are extrapolated from a Gaussian smearing of 0.2 eV. Each energy had a search for lower electronic states. rev-vdW-DF2's also tested for a magnet, and the other methods have spin only where it found one. Wavenumbers are with the slab held still, so by the reduced mass the stretch of a bond to one of its atoms is too low, by up to about half where that atom is much the lighter. Reactants and products are each at their lowest found, and apart, from runs that aren't among those timed here. Atoms count as bonded within 1.22 times the sum of their covalent radii plus 0.1 Å, and hollows of different stacking aren't told apart.", "search": "The learned potential PET-MAD began 18 scans and 40 guesses with the bonds half made, and refined the lowest, which it also tried at 24 other places. Another learned potential climbed from 32 copies of the lowest tops. DFT tried 1 of the lowest paths, and a lower one may exist. Moves between sites and conformers are taken to be faster than the step. One calculator jumped between all these structures, which is the likely cause of any warning on its trajectory's energy.", "known_errors": ["Against 15 barriers of small molecules on Ru, Rh, Ir and NiAl, derived from measurements (three are those of functionals that match molecular beams, one of them RPBE), the mean absolute error was 0.41 eV (46% of the mean size) in rev-vdW-DF2, 0.50 (55%) in r²SCAN+rVV10, 0.35 (39%) in optB88-vdW and 0.16 (18%) in RPBE. On average rev-vdW-DF2 put the 7 from the gas 0.56 eV (77%) too low, the 5 splittings on the surface 0.29 eV (31%) too low and the 3 recombinations 0.28 eV (22%) too high. In rev-vdW-DF2, 29 differences between them of over 0.2 eV (0.87 on average) were 58% off, and 86% had the right sign. So rev-vdW-DF2 missed our pass mark (0.2 eV and 25%, with differences under 50% off and 85% right in sign). RPBE met it. Trends between faces are barely tested. No measured case had a halogen, a precursor or a large ligand, or was on Mo or a silicide.", "A random 162 steps were searched again on PET-MAD alone, about three times as hard and from another seed. In rev-vdW-DF2 its top was over 0.1 eV lower (about 14% of a typical barrier) in 24, and that much higher in 11. Only 10 of the lower ones were converged saddles that lead to the products, and those were at most 0.5 eV lower.", "As a test of the program alone, VASP made r²SCAN+rVV10 single points on the same structures for 1099 steps of smaller fragments without spin. Its barriers differed from our DFT code's by a mean 0.004 eV (0.6% of their mean size), and by at most 0.03."], "outcome": "The top is a saddle that was converged on DFT's forces, with a negative curvature along its mode. DFT relaxations from its two sides gave the structures before and after it. Those could stop at 0.05 eV/Å, so either may be a shelf and no true minimum.", "top_above_the_reactants_eV": {"rev-vdW-DF2": 1.09, "r²SCAN+rVV10": 1.07, "optB88-vdW": 1.14, "RPBE": 1.13, "range": "0.07 eV, 6% of their mean size (0.07 eV without RPBE)"}, "reaction_energy_eV": {"rev-vdW-DF2": 0.38, "r²SCAN+rVV10": 0.2, "optB88-vdW": 0.49, "RPBE": 0.51, "range": "0.31 eV, 78% of their mean size (0.29 eV without RPBE)", "signs": "agree"}, "rates": {"about": "By transition-state theory, at kT/h over the highest in free energy of the top and the two sides, with no tunnelling, diffusion or count of equivalent paths. Where two fragments meet, a constant is per site, and is to be multiplied by both coverages. The adsorbate's atoms vibrate harmonically on a rigid slab, with imaginary modes and those under 50 cm⁻¹ raised to that, which understates the entropy of what is loosely bound.", "°C": [200, 300, 400], "forward": {"rev-vdW-DF2_zero_point_change_to_the_top_eV": -0.06, "rev-vdW-DF2_prefactor_over_the_top_at_300_°C_per_s": "5.5e+12", "log10_rate_constant_per_s": {"rev-vdW-DF2": [1.7, 3.7, 5.1], "r²SCAN+rVV10": [1.9, 3.9, 5.2], "optB88-vdW": [1.2, 3.2, 4.7], "RPBE": [1.3, 3.3, 4.8], "range": [0.7, 0.7, 0.5], "range_without_RPBE": [0.7, 0.7, 0.5]}}, "backward": {"rev-vdW-DF2_zero_point_change_to_the_top_eV": 0.08, "rev-vdW-DF2_prefactor_over_the_top_at_300_°C_per_s": "7.0e+12", "log10_rate_constant_per_s": {"rev-vdW-DF2": [4.4, 5.9, 7.0], "r²SCAN+rVV10": [2.8, 4.5, 5.8], "optB88-vdW": [5.1, 6.4, 7.4], "RPBE": [5.4, 6.7, 7.7], "range": [2.6, 2.2, 1.9], "range_without_RPBE": [2.3, 1.9, 1.6]}}}, "in_rev-vdW-DF2": {"apart": {"cyclo[C(CH2C)CHCHCHCH]*": "C to 2 Ir; C to 1 Ir (×4)", "CHCHCHCHCCH2C*": "C to 2 Ir (×4); C to 1 Ir (×2); H to 1 Ir"}, "along_the_path": {"before": {"eV_against_the_top_on_the_structures_mesh": -1.11, "parting_C5–C6_Å": 1.45, "bonded": "C to 2 Ir; C to 1 Ir (×4)"}, "top": {"eV_against_the_top_on_the_structures_mesh": 0.0, "parting_C5–C6_Å": 1.97, "bonded": "C to 2 Ir (×3); C to 1 Ir (×3)"}, "after": {"eV_against_the_top_on_the_structures_mesh": -0.56, "parting_C5–C6_Å": 2.6, "bonded": "C to 2 Ir (×3); C to 1 Ir (×3)"}}, "at_the_top": {"bonds_to_the_slab_Å": {"C1–Ir(s)": [1.93, 1.93], "C5–Ir(s)": [2.15, 2.26], "C6–Ir(s)": [2.12, 2.24], "C8–Ir(s)": [2.16], "C10–Ir(s)": [2.13], "C12–Ir(s)": [2.15]}, "own_bonds_Å": {"C1–C2": 1.49, "C2–C5": 1.53, "C6–C8": 1.45, "C8–C10": 1.48, "C5–C12": 1.45, "C10–C12": 1.48}, "bader_charge_e": -0.53, "bader_charges_e": {"C1": -0.3, "C2": 0.07, "C5": -0.2, "C6": -0.22, "C8": -0.07, "C10": -0.08, "C12": -0.07}, "work_function_eV": {"clean": 5.81, "with_it": 4.66}, "d_band_centre_of_the_bonded_atoms_when_clean_eV": -2.02, "largest_move_of_a_slab_atom_Å": 0.18, "wavenumbers_cm-1": "431i 150 166 195 324 400 414 427 462 501 518 545 587 604 722 799 823 860 881 919 930 965 995 1068 1085 1116 1145 1156 1209 1260 1292 1318 1408 2923 2974 3023 3032 3037 3047", "structure_Å": "C1 0.00 0.00 1.40; C2 -0.10 0.96 2.54; H3 -1.05 0.86 3.08; H4 0.74 0.86 3.25; C5 -0.02 2.31 1.80; C6 -1.42 3.70 1.81; H7 -2.33 3.56 2.40; C8 -0.58 4.85 2.08; H9 -0.96 5.62 2.76; C10 0.88 4.61 2.03; H11 1.50 5.23 2.69; C12 1.13 3.16 2.06; H13 1.90 2.78 2.74; Ir(s) -1.37 -0.37 0.10; Ir(s) 1.40 -0.39 0.13; Ir(s) -1.42 2.36 0.16; Ir(s) 1.45 2.39 0.08; Ir(s) -1.39 5.16 0.11; Ir(s) 1.38 5.11 0.02"}}, "run_times": ["a search for a fragment's poses with the learned potential PET-MAD (93 atoms): 1,037 s on 16 vCPUs (Intel Xeon).", "a search for a step's saddles with the learned potential PET-MAD (93 atoms): 1,155 s on 16 vCPUs (AMD EPYC).", "rev-vdW-DF2 search for a saddle and its ends in our DFT code, with the learned potential PET-MAD choosing the steps (93 atoms): 599 s on 16 vCPUs (Intel Xeon).", "rev-vdW-DF2 relaxation of a slab in our DFT code (80 atoms): 58 s on 16 vCPUs (Intel Xeon).", "rev-vdW-DF2 single point on a slab in our DFT code, with a search for lower electronic states, 3 runs (80 to 93 atoms): 29 to 1,098 s each on 16 vCPUs (AMD EPYC, Intel Xeon).", "r²SCAN+rVV10 single point on a slab in our DFT code, with a search for lower electronic states, 2 runs (80 to 93 atoms): 193 to 593 s each on 16 vCPUs (AMD EPYC, Intel Xeon).", "optB88-vdW single point on a slab in our DFT code, with a search for lower electronic states, 2 runs (80 to 93 atoms): 49 to 77 s each on 16 vCPUs (AMD EPYC).", "RPBE single point on a slab in our DFT code, with a search for lower electronic states, 2 runs (80 to 93 atoms): 56 to 90 s each on 16 vCPUs (AMD EPYC, Intel Xeon).", "searches for saddles and their ends with a learned potential, and not DFT (93 atoms): 7 s on one shared H100.", "rev-vdW-DF2 force constants of an adsorbate by finite differences in our DFT code, 3 runs (93 atoms): 569 to 2,043 s each on 16 vCPUs (AMD EPYC, Intel Xeon)."]}